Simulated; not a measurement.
{"formula": "MgHfIrPd", "space_group": "F-43m", "property": "orbital make-up of the electronic states", "method": {"name": "r²SCAN, with Löwdin's projections of the states", "program": "our DFT code", "known_error": "In our tests on 61 crystals, our DFT code and VASP agreed within 0.05 eV on a centre and 1 point on a share nine times in ten, but another choice of orbitals often changes a share by 10 to 60% of itself, and typically moves a centre by 0.1 eV, or by 0.3 for an early metal's d and 0.7 for a metal's p."}, "notes": ["Our DFT code projects the states on free atoms' orbitals, made orthogonal by Löwdin's method, and our own script averages over energy, so counts and shares are approximate.", "A shell's centre is the mean energy of the middle 80% of its filled states, over all its element's atoms, and its marks are the means around their 10% and 90% points. Its count includes its share of the bonds, so a formally empty shell has one too.", "Energies are from the Fermi level, and states are counted down to −12 eV, or −17 for Hf 5d. A shell may have gaps between its marks, so its centre is a mean and needn't be a level. Weight in a distant band can pull a mark far out, and the centre too.", "Densities of states are of both spins, and are converged to about 5%, except beside narrow peaks and in dips. Those at the Fermi level are averaged over about 0.1 eV, so beside a steep edge they take in its tail.", "The rest of the states lies in shells that aren't named, such as most elements' outer s, or in no orbital, as between the atoms. Most metals' empty p shells aren't projected on, so their neighbours' counts and shares take in part of that weight.", "These states are calculated without spin–orbit coupling, which would split Hf 5d and Ir 5d."], "values": {"filled_shells": {"Hf 5d": {"electrons_per_atom": 3.0, "centre_eV": -3.2, "lower_mark_eV": -5.2, "upper_mark_eV": -0.6}, "Ir 5d": {"electrons_per_atom": 8.2, "centre_eV": -2.94, "lower_mark_eV": -4.7, "upper_mark_eV": -1.7}, "Pd 4d": {"electrons_per_atom": 9.3, "centre_eV": -3.85, "lower_mark_eV": -5.0, "upper_mark_eV": -2.1}}, "states_at_the_fermi_level_per_eV_per_atom": 0.46, "mean_states_per_eV_per_atom_in_ranges_from_the_fermi_level": {"−1.5 to 0 eV": 0.4, "−0.3 to 0 eV": 0.62, "0 to 0.3 eV": 0.38, "0 to 1.5 eV": 0.5}, "shares_at_the_fermi_level_percent": {"Hf 5d": 33, "Ir 5d": 19, "Pd 4d": 14, "the rest": 34}, "states_at_the_fermi_level_per_eV_per_atom_of_its_element": {"Hf 5d": 0.6, "Ir 5d": 0.35, "Pd 4d": 0.25}}, "structure": {"cell": {"a": 6.412}, "sites": [["Mg", "4a", 0, 0, 0], ["Hf", "4b", 0.5, 0.5, 0.5], ["Ir", "4c", 0.25, 0.25, 0.25], ["Pd", "4d", 0.75, 0.75, 0.75]], "relaxed_in": "r²SCAN", "starting_structure": "a calculated one from the Alexandria database"}, "ground_state": {"method": "r²SCAN", "program": "our DFT code", "energy_above_hull_meV_per_atom": 66, "magnetic_order": "none"}, "notes_on_the_results": {"notes": ["Within 1.5 eV of the Fermi level the density of states, per eV and atom and averaged over about 0.1 eV, is highest (0.66) at −0.20 eV. Within 1.5 eV of the Fermi level it is lowest (0.19) at −0.55 eV."]}, "run_times": {"this_property": ["Our DFT code, r²SCAN single point with density of states (4 atoms, 10×10×10 k-mesh, 18×18×18 k-mesh for the density of states): 26 s on 4 vCPUs (AMD EPYC)."]}}